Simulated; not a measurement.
{"formula": "HgZn2Te3", "space_group": "Cc", "property": "band gap", "method": {"name": "HSE06, without phonons or spin–orbit coupling, but for the values that name the coupling", "program": "dft", "known_error": "In our tests on 150 semiconductors to which it gave 1 to 4 eV, HSE06 missed the measured gap by 0.3 eV on average, and was up to about 1 eV too narrow in ionic ones."}, "notes": ["The change that spin–orbit coupling makes to the gap is from HSE06 made self-consistent with it.", "In our tests on 16 gaps under 4 eV, HSE06 with the coupling was 0.2 eV narrower than measured on average, and it can be 1 eV narrower in an ionic crystal."], "values": {"band_gap_eV": 1.44, "gap_type": "direct", "valence_top_at": "Γ", "conduction_bottom_at": "Γ", "least_direct_gap_eV": 1.44, "band_gap_with_spin_orbit_eV": 1.14, "least_direct_gap_with_spin_orbit_eV": 1.14}, "structure": {"cell": {"a": 7.609, "b": 13.22, "c": 7.603, "beta": 109.23}, "sites": [["Hg", "4a", 0, 0.0868, 0], ["Zn", "4a", 0.0021, 0.2538, 0.5027], ["Zn", "4a", 0.0018, 0.417, 0.0013], ["Te", "4a", 0.1088, 0.418, 0.3689], ["Te", "4a", 0.1344, 0.2604, 0.871], ["Te", "4a", 0.1372, 0.0925, 0.3911]], "relaxed_in": "r²SCAN+rVV10", "starting_structure": "a calculated one from the Alexandria database"}, "ground_state": {"method": "r²SCAN+rVV10", "program": "dft", "energy_above_hull_meV_per_atom": 4, "band_gap_eV": 0.97, "band_gap_with_spin_orbit_eV": 0.71, "magnetic_order": "none"}, "run_times": {"this_property": ["HSE06 single point, 2 runs (12 atoms): 15 s (18 k-points) and 22 s (36 k-points) on 16 vCPUs (AMD EPYC).", "HSE06+SOC single point (12 atoms, 18 k-points): 2.3 min on 16 vCPUs (AMD EPYC).", "Together these used 46 vCPU-minutes."]}}